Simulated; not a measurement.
{"material": "amorphous Nb₀.₈Y₀.₂O₂.₃ on monolayer WSe₂", "family": "amorphous insulators on monolayer channels", "design": {"channel": "WSe2", "host": "Nb", "guest": "Y", "share": 0.2, "nitrogen": 0}, "what": "one cell of amorphous Nb₀.₈Y₀.₂O₂.₃", "formula": "Nb24Y6O69", "method": "Quenched from the melt with the learned potential PET-MAD, which also gave the vibrations, and relaxed with its cell in r²SCAN (our DFT code). The gap with vibrations is from one snapshot, so its difference from the gap at rest is noisy. A gap is at Γ. It passes over one filled level for every 20 anions, and up to as many empty ones that are spread over fewer than ten atoms. The number of empty levels that are passed over is 1 in r²SCAN, 1 in HSE06, and in dielectric-dependent PBE0 0 at rest and 2 in the snapshot. So those four gaps may not all end on the same level. With no empty level passed over in each, and the same filled ones, the gaps would be 3.53, 4.56, 5.33 and 5.19 eV. Our DFT code is version 0.2.0, and VASP is version 6.6.1, in our patched build r10. PET-MAD gives forces in two ways, as the gradient of its energy and by a quicker direct prediction, which needn't agree with it. This cell was quenched with the gradient, and the glasses in the method's own check against measurements with the direct forces. The optical permittivity is from r²SCAN in VASP.", "check_against_measurements": {"summary": "This method failed its check, against 20 barriers for holes by photoemission on MoS₂ and WS₂ of one or more layers. A change of insulator was 1.31 eV off (root mean square), where 0.5 was allowed and predicting no change gives 1.28. The values were 1.0 eV off, and the worst, one each of TiO₂ and ZnO, 2.5 eV. Three changes of channel on silica were 0.95 eV off, against 0.57. Six conduction edges by internal photoemission were from 0.4 eV too low to 1.4 eV too high. These figures are from before hydrogen was tethered to the anions in the melt. The channel's gap, which the barrier for electrons subtracts, is unchecked, as are the density, the permittivity and the bonds.", "properties": {}}, "caveats": ["By our own rule, a cell is partly crystallised if its cations' strongest Bragg peak is over half a perfect crystal's. Glassy ones have 0.15 to 0.4 of it, and some lie between.", "The hybrid's gaps of these glasses can miss those of real films by about 2 eV either way. Silica's is 9.9 eV against a measured 8.9 (Afanas'ev and Stesmans, 2000)."], "quench_ps": 13.8, "partly_crystallised": false, "density_g_cm3": 4.06, "optical_permittivity_zz": 3.989, "gap_ev": {"r2scan": 3.587, "hse06": 4.635, "dielectric_dependent_pbe0": 5.334, "dielectric_dependent_pbe0_with_vibrations": 5.372}, "cations": {"Nb": {"anions_around": 5.208, "median_bond_angstrom": 1.932}, "Y": {"anions_around": 6.667, "median_bond_angstrom": 2.32}}, "largest_force_left_ev_angstrom": 0.045, "structure_from_learned_potential": {"lattice_angstrom": [[11.679, 0.0, 0.0], [0.0, 11.679, 0.0], [0.0, 0.0, 11.679]], "sites_fractional": [["Nb", 0.2525, 0.7425, 0.2794], ["O", 0.4893, 0.8053, 0.4708], ["O", 0.0835, 0.8939, 0.6432], ["O", 0.5461, 0.1932, 0.6393], ["Nb", 0.4663, 0.4742, 0.5026], ["Nb", 0.9763, 0.8987, 0.1995], ["Y", 0.6933, 0.2411, 0.4519], ["Nb", 0.6283, 0.173, 0.1192], ["O", 0.9904, 0.3663, 0.643], ["O", 0.9648, 0.15, 0.9905], ["O", 0.3936, 0.6872, 0.2934], ["Nb", 0.8117, 0.4108, 0.9897], ["O", 0.4728, 0.2155, 0.0859], ["O", 0.2198, 0.6464, 0.1362], ["O", 0.1354, 0.3437, 0.0079], ["Y", 0.7583, 0.6224, 0.54], ["Nb", 0.524, 0.3373, 0.7903], ["O", 0.3906, 0.2692, 0.8648], ["Nb", 0.2542, 0.0296, 0.1367], ["O", 0.5337, 0.4544, 0.884], ["O", 0.2044, 0.8325, 0.9214], ["O", 0.3521, 0.442, 0.3855], ["O", 0.1678, 0.3721, 0.5006], ["O", 0.6178, 0.7932, 0.9744], ["O", 0.3853, 0.9835, 0.0286], ["Nb", 0.3524, 0.8676, 0.5361], ["O", 0.76, 0.4156, 0.5445], ["O", 0.181, 0.6193, 0.3799], ["Y", 0.5553, 0.6027, 0.9996], ["Nb", 0.1775, 0.4651, 0.3693], ["Nb", 0.9922, 0.7784, 0.6795], ["O", 0.1665, 0.5792, 0.9462], ["O", 0.8269, 0.8275, 0.2077], ["O", 0.5793, 0.1767, 0.8557], ["Nb", 0.3984, 0.1353, 0.5876], ["Nb", 0.53, 0.8824, 0.0614], ["O", 0.2796, 0.009, 0.5892], ["Nb", 0.4358, 0.124, 0.9285], ["O", 0.3986, 0.1763, 0.4409], ["O", 0.2111, 0.408, 0.2212], ["Nb", 0.2707, 0.7075, 0.9802], ["O", 0.9117, 0.8566, 0.8022], ["O", 0.4164, 0.7487, 0.0444], ["O", 0.112, 0.6666, 0.7059], ["O", 0.5727, 0.5858, 0.4729], ["O", 0.0119, 0.4584, 0.3484], ["Nb", 0.8649, 0.4593, 0.2867], ["O", 0.939, 0.9124, 0.0342], ["O", 0.7834, 0.5781, 0.3497], ["O", 0.3409, 0.587, 0.5764], ["O", 0.0741, 0.0311, 0.8481], ["O", 0.8041, 0.3225, 0.3234], ["Y", 0.5853, 0.6885, 0.3046], ["O", 0.717, 0.2873, 0.0487], ["O", 0.9061, 0.9892, 0.3203], ["Nb", 0.216, 0.4766, 0.0645], ["Nb", 0.1512, 0.3389, 0.6615], ["O", 0.0727, 0.7907, 0.2478], ["O", 0.4816, 0.9824, 0.5683], ["O", 0.2865, 0.8804, 0.1962], ["O", 0.8958, 0.3742, 0.8639], ["O", 0.7327, 0.5347, 0.9558], ["O", 0.6868, 0.0297, 0.4302], ["O", 0.2511, 0.8366, 0.4203], ["O", 0.7272, 0.0559, 0.1816], ["O", 0.894, 0.4582, 0.1248], ["Nb", 0.6995, 0.1344, 0.7297], ["O", 0.8023, 0.078, 0.8454], ["Nb", 0.9287, 0.9896, 0.8981], ["Nb", 0.1016, 0.2011, 0.9393], ["O", 0.7055, 0.8141, 0.4053], ["Nb", 0.6259, 0.8908, 0.5361], ["O", 0.9082, 0.7393, 0.5568], ["Nb", 0.7504, 0.9446, 0.2987], ["O", 0.2388, 0.1255, 0.9904], ["O", 0.582, 0.0374, 0.0153], ["O", 0.3637, 0.4839, 0.0393], ["Y", 0.4188, 0.2801, 0.2845], ["O", 0.5959, 0.2156, 0.2694], ["O", 0.3546, 0.6483, 0.8439], ["Y", 0.2233, 0.9517, 0.767], ["O", 0.2194, 0.4613, 0.7329], ["O", 0.0971, 0.0163, 0.1618], ["O", 0.7915, 0.1994, 0.6189], ["O", 0.384, 0.0459, 0.8001], ["O", 0.5851, 0.8683, 0.21], ["O", 0.3082, 0.7948, 0.6731], ["O", 0.5933, 0.5783, 0.1674], ["Nb", 0.2676, 0.6205, 0.7096], ["O", 0.6657, 0.7699, 0.6227], ["O", 0.5436, 0.3531, 0.435], ["Nb", 0.833, 0.3973, 0.6865], ["O", 0.2815, 0.2351, 0.643], ["O", 0.3029, 0.1359, 0.2349], ["O", 0.6781, 0.9942, 0.664], ["O", 0.1069, 0.2404, 0.7861], ["O", 0.4744, 0.4184, 0.6552], ["O", 0.8323, 0.5511, 0.7032], ["O", 0.6941, 0.3289, 0.7654]]}, "structure_after_r2scan": {"lattice_angstrom": [[11.701, -0.016, -0.026], [-0.016, 11.5, -0.038], [-0.026, -0.038, 11.756]], "sites_fractional": [["Nb", 0.2523, 0.7436, 0.2784], ["O", 0.4863, 0.8069, 0.4724], ["O", 0.0772, 0.8915, 0.6484], ["O", 0.5545, 0.1952, 0.6332], ["Nb", 0.4603, 0.4761, 0.5018], ["Nb", 0.9742, 0.8991, 0.2037], ["Y", 0.6908, 0.2428, 0.4572], ["Nb", 0.6326, 0.1738, 0.1225], ["O", 0.9935, 0.3634, 0.6474], ["O", 0.9634, 0.1527, 0.9883], ["O", 0.3929, 0.6867, 0.2927], ["Nb", 0.8156, 0.4091, 0.9877], ["O", 0.4776, 0.217, 0.089], ["O", 0.2202, 0.6519, 0.1313], ["O", 0.1363, 0.3461, 0.9915], ["Y", 0.7569, 0.6218, 0.5374], ["Nb", 0.5258, 0.3399, 0.7874], ["O", 0.3943, 0.271, 0.8663], ["Nb", 0.2506, 0.0327, 0.1337], ["O", 0.5332, 0.4611, 0.8778], ["O", 0.2097, 0.8421, 0.9219], ["O", 0.3463, 0.4369, 0.3826], ["O", 0.1628, 0.3711, 0.4989], ["O", 0.6241, 0.7949, 0.9821], ["O", 0.39, 0.9903, 0.0364], ["Nb", 0.3501, 0.8678, 0.5387], ["O", 0.7582, 0.4169, 0.5491], ["O", 0.1808, 0.6195, 0.378], ["Y", 0.5584, 0.6039, 0.0002], ["Nb", 0.1729, 0.4635, 0.3661], ["Nb", 0.9861, 0.7731, 0.6813], ["O", 0.1685, 0.5852, 0.942], ["O", 0.8247, 0.8232, 0.2151], ["O", 0.5803, 0.1766, 0.8517], ["Nb", 0.4068, 0.1357, 0.5805], ["Nb", 0.5337, 0.8849, 0.0662], ["O", 0.2805, 0.0138, 0.5896], ["Nb", 0.4405, 0.1246, 0.9289], ["O", 0.412, 0.1591, 0.4315], ["O", 0.1963, 0.4159, 0.2142], ["Nb", 0.2741, 0.7144, 0.98], ["O", 0.9078, 0.8498, 0.8066], ["O", 0.4211, 0.7514, 0.0436], ["O", 0.109, 0.6622, 0.7043], ["O", 0.5682, 0.5861, 0.472], ["O", 0.0062, 0.4618, 0.3523], ["Nb", 0.8621, 0.4578, 0.2862], ["O", 0.9295, 0.9104, 0.0405], ["O", 0.7769, 0.5759, 0.3488], ["O", 0.3358, 0.5863, 0.576], ["O", 0.0658, 0.0235, 0.8522], ["O", 0.8038, 0.3197, 0.3272], ["Y", 0.585, 0.6851, 0.3032], ["O", 0.7201, 0.2868, 0.0474], ["O", 0.9057, 0.9904, 0.3247], ["Nb", 0.2138, 0.4787, 0.0584], ["Nb", 0.1552, 0.3343, 0.6572], ["O", 0.0712, 0.7906, 0.2506], ["O", 0.4816, 0.9775, 0.584], ["O", 0.2836, 0.8806, 0.1922], ["O", 0.9009, 0.3734, 0.8622], ["O", 0.7353, 0.5337, 0.9546], ["O", 0.6848, 0.0288, 0.4337], ["O", 0.2535, 0.8407, 0.4185], ["O", 0.7277, 0.0527, 0.1852], ["O", 0.8937, 0.4549, 0.1253], ["Nb", 0.7031, 0.1366, 0.7305], ["O", 0.7997, 0.0774, 0.848], ["Nb", 0.9216, 0.984, 0.903], ["Nb", 0.0982, 0.1994, 0.9297], ["O", 0.7035, 0.8101, 0.4096], ["Nb", 0.6249, 0.8887, 0.5401], ["O", 0.9049, 0.7422, 0.555], ["Nb", 0.7503, 0.9428, 0.3038], ["O", 0.2317, 0.1233, 0.9875], ["O", 0.5874, 0.0396, 0.0151], ["O", 0.3622, 0.484, 0.0397], ["Y", 0.4235, 0.2783, 0.2835], ["O", 0.6004, 0.2161, 0.2714], ["O", 0.3535, 0.6517, 0.8424], ["Y", 0.2174, 0.959, 0.7648], ["O", 0.2197, 0.4572, 0.7336], ["O", 0.0943, 0.0146, 0.1607], ["O", 0.7978, 0.2031, 0.6239], ["O", 0.385, 0.0401, 0.8083], ["O", 0.5841, 0.8695, 0.2155], ["O", 0.3006, 0.7962, 0.6738], ["O", 0.5924, 0.573, 0.1664], ["Nb", 0.2647, 0.6209, 0.7105], ["O", 0.6629, 0.7661, 0.6257], ["O", 0.5389, 0.3529, 0.4347], ["Nb", 0.8384, 0.399, 0.6881], ["O", 0.2979, 0.2446, 0.6324], ["O", 0.2962, 0.1428, 0.2314], ["O", 0.6823, 0.9948, 0.663], ["O", 0.1213, 0.2195, 0.772], ["O", 0.4786, 0.4212, 0.6524], ["O", 0.8433, 0.5562, 0.7003], ["O", 0.6966, 0.3322, 0.7689]]}, "run_times": ["r²SCAN and HSE06 on the channel in our DFT code, 2 runs (3 to 12 atoms): 24 to 45 s each on 16 vCPUs (AMD EPYC, Intel Xeon).", "melt and quench of the film with PET-MAD, 16 runs (131 atoms): 2,088 to 4,476 s each on 4 vCPUs (AMD EPYC).", "relaxation of the sheet on the film with PET-MAD and D3, 16 runs (167 atoms): 264 to 765 s each on 4 vCPUs (AMD EPYC, Intel Xeon).", "r²SCAN+rVV10 relaxation of the stack in our DFT code, 16 runs (167 atoms): 78 to 166 s each on 16 vCPUs (AMD EPYC).", "melt, quench and vibrations of the glass with PET-MAD, on its energy's gradient, 6 runs (99 atoms): 3,350 to 3,581 s each on 4 vCPUs (AMD EPYC).", "r²SCAN relaxation of the glass in our DFT code, 6 runs (99 atoms): 157 to 786 s each on 16 vCPUs (AMD EPYC, Intel Xeon).", "levels of the glass in our DFT code, once with HSE06 and twice with dielectric-dependent PBE0, 6 runs (99 atoms): 423 to 667 s each on 16 vCPUs (Intel Xeon)."]}